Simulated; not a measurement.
{"material": "amorphous Ta₉₃Pb₇ oxide", "family": "optical oxide films and glasses", "design": {"base": "Ta", "second": "Pb", "second_percent": 7, "third": null, "third_percent": 0, "fourth": null, "fourth_percent": 0}, "nominal_atomic_percent": {"O": 70.54, "Pb": 2.06, "Ta": 27.39}, "method": "One cell of this glass, which learned potentials quenched from the melt and DFT then relaxed. One cell's values scatter about the glass's. Springs kept the hot anions from pairing. So fast a quench leaves more disorder than a real glass has, and the composition may really crystallise or unmix. VASP then calculated the cells in r²SCAN+rVV10 at one k-point, without spin. A cell counts as relaxed if no force is over 0.15 eV/Å. A learned potential proposes how the ions follow a strain or a field, and directions in which it slides are pinned. That can leave one cell's modulus a fifth too high. The moduli are Voigt's averages, an upper bound. Neighbours are counted within 1.32 times the cation's usual distance to its three nearest anions, and their means are over the cations. The mean bond length averages each kind of bond's median. The formation energy is from the elements' crystals and molecules, whose runs had their own cutoff and k-meshes, with no correction. The electrons' responses are plain r²SCAN's. The spectrum is of independent electrons on a finer mesh, with the empty bands raised by HSE06's shift. Tauc's line is fitted where α is 30,000 to 200,000 per cm, and no gap is given where it ends well below the cells' lowest transitions. The index is at 633 nm, from ε∞ in a finite field, with that spectrum's dispersion.", "check_against_measurements": {"summary": "Against measurements on dense films and bulk glasses of oxides and oxynitrides, this method's mean error, and its root-mean-square error in a change, were: density 1% low and 5% (45 cases); Young's modulus 18% low and 21% (29 cases); index 1% high and 3% (34 cases); dielectric constant κ 3% low and 37% (76 cases); Tauc gap 13% low and 23% (31 cases, and 1 with no value). Over amorphous materials of all sorts, they were 1% high and 2% for 50 bond lengths, and 1% high and 13% for 53 coordination numbers. No formation energy or thermal conductivity was compared.", "properties": {"density": {"bar": "met", "least_change_taken_as_resolved": "12%"}, "Young's modulus": {"bar": "missed, with an error in a change of 21% (23% among films), against a bar of 11% and 64% for predicting no change", "least_change_taken_as_resolved": "26%"}, "refractive index": {"bar": "missed, with an error in a change of 4.1% among films, against a bar of 3.5% and 19% for predicting no change", "least_change_taken_as_resolved": "7%"}, "dielectric constant κ": {"bar": "missed, with an error in a change of 37% (45% among films), against a bar of 15% and 90% for predicting no change", "least_change_taken_as_resolved": "57%"}, "Tauc gap": {"bar": "missed, with an error in a change of 23%, against a bar of 9% and 39% for predicting no change", "least_change_taken_as_resolved": "26%"}, "mean bond length": {"bar": "missed, with an error in a change of 2.7% among films, against a bar of 2% and 22% for predicting no change", "least_change_taken_as_resolved": "4%"}, "mean coordination number": {"bar": "missed, with an error in a change of 13% (15% among films), against a bar of 10% and 69% for predicting no change", "least_change_taken_as_resolved": "17%"}}}, "atoms_in_the_cell": {"O": 72, "Pb": 2, "Ta": 28}, "density_g_per_cm3": 7.372, "youngs_modulus_gpa": 83.738, "mean_coordination": 5.5, "mean_bond_length_angstrom": 1.981, "formation_energy_ev_per_atom": -2.955, "static_dielectric_constant": 17.938, "refractive_index": 2.089, "tauc_gap_ev": 4.656, "bulk_modulus_gpa": 60.806, "shear_modulus_gpa": 32.955, "electronic_dielectric_constant": 4.181, "hse06_gap_between_levels_at_gamma_ev": 4.747, "failures": [], "structure_from_the_learned_potential": {"cubic_cell_side_angstrom": 11.549, "positions_angstrom": {"O": [[5.013, 9.88, 2.547], [9.86, 11.533, 11.53], [8.04, 1.87, 6.825], [0.85, 4.43, 7.563], [7.635, 5.672, 3.404], [4.644, 0.989, 3.043], [5.059, 9.341, 11.055], [4.14, 7.396, 3.545], [3.73, 3.498, 0.102], [0.266, 3.346, 0.506], [2.383, 4.974, 1.888], [2.353, 1.946, 1.892], [9.775, 8.858, 1.371], [10.156, 5.659, 1.458], [3.106, 0.6, 5.592], [2.768, 5.743, 5.259], [0.948, 9.47, 11.266], [3.196, 0.87, 10.579], [5.664, 9.181, 7.627], [5.21, 4.913, 2.588], [6.214, 2.942, 10.22], [3.316, 2.902, 4.653], [9.024, 3.079, 11.44], [6.004, 5.479, 0.096], [0.822, 1.435, 4.158], [1.586, 3.106, 10.003], [10.339, 1.65, 2.052], [6.936, 3.975, 7.973], [10.868, 1.559, 9.644], [2.313, 2.061, 7.684], [2.556, 8.685, 1.84], [6.342, 7.51, 1.782], [4.526, 9.613, 5.108], [9.536, 11.123, 7.791], [0.741, 0.805, 11.517], [11.538, 3.865, 3.085], [7.439, 10.536, 1.1], [10.231, 3.421, 8.107], [1.885, 8.571, 4.735], [9.603, 0.979, 4.835], [8.156, 9.25, 6.491], [8.939, 5.499, 6.91], [5.54, 5.47, 4.936], [5.311, 1.738, 7.124], [0.982, 6.524, 0.34], [3.584, 7.303, 7.293], [0.845, 10.886, 8.823], [0.57, 6.504, 3.106], [4.044, 4.129, 7.127], [6.761, 11.366, 5.558], [3.906, 6.865, 0.457], [7.996, 5.247, 9.978], [10.586, 3.551, 5.383], [5.301, 0.408, 0.424], [7.638, 8.334, 11.068], [5.865, 0.433, 9.245], [6.968, 3.336, 1.518], [3.697, 10.156, 8.971], [8.503, 7.533, 8.54], [9.939, 9.642, 9.929], [8.267, 1.559, 9.294], [2.502, 10.931, 3.378], [10.948, 8.797, 7.148], [6.33, 2.714, 4.642], [6.67, 8.155, 4.615], [8.629, 3.025, 3.716], [11.477, 6.336, 5.86], [5.487, 7.147, 9.628], [11.427, 1.397, 7.155], [2.78, 7.883, 9.924], [6.059, 6.369, 7.268], [7.352, 0.617, 3.115]], "Pb": [[0.886, 10.901, 6.535], [9.62, 7.176, 2.969]], "Ta": [[3.657, 2.218, 6.399], [6.307, 9.566, 5.935], [3.4, 9.291, 3.553], [8.829, 9.761, 0.16], [7.604, 5.886, 8.202], [2.841, 1.275, 3.641], [0.679, 2.739, 8.414], [7.002, 3.897, 3.301], [7.716, 1.328, 4.819], [5.914, 6.842, 3.527], [4.05, 5.056, 1.125], [10.671, 4.75, 6.699], [9.59, 1.405, 7.938], [10.754, 2.258, 3.828], [1.356, 6.796, 4.748], [6.674, 2.198, 8.404], [4.405, 5.734, 6.389], [7.246, 4.028, 11.246], [5.912, 11.42, 2.08], [10.435, 1.919, 0.192], [2.266, 2.177, 0.004], [0.32, 5.008, 1.622], [9.398, 9.147, 7.922], [4.23, 8.299, 8.736], [0.023, 10.843, 10.406], [5.931, 7.659, 11.453], [2.1, 7.948, 0.17], [4.637, 11.191, 10.291]]}}, "structure_relaxed_by_dft": {"cubic_cell_side_angstrom": 11.432, "positions_angstrom": {"O": [[5.045, 9.679, 2.655], [9.818, 11.388, 11.372], [7.907, 1.919, 6.822], [0.609, 4.678, 7.625], [7.64, 5.641, 3.133], [4.599, 0.965, 2.98], [4.951, 9.065, 10.66], [4.287, 7.137, 4.13], [3.833, 3.328, 0.07], [0.294, 3.282, 0.507], [2.34, 4.888, 1.739], [2.326, 1.876, 1.814], [9.62, 8.872, 1.462], [10.029, 5.663, 1.363], [3.039, 0.711, 5.569], [2.499, 5.559, 5.186], [1.155, 9.426, 11.211], [3.121, 0.906, 10.204], [5.774, 9.104, 7.704], [5.075, 4.897, 2.598], [6.213, 2.847, 10.251], [3.299, 2.928, 4.437], [8.98, 3.063, 11.396], [5.947, 5.406, 0.16], [0.793, 1.415, 4.111], [1.601, 3.209, 9.901], [10.193, 1.61, 2.082], [6.625, 4.028, 7.994], [10.796, 1.618, 9.551], [2.258, 2.46, 7.459], [2.719, 8.369, 1.96], [6.122, 7.511, 1.706], [4.563, 9.481, 5.19], [9.473, 10.966, 7.769], [0.774, 0.773, 11.407], [11.339, 3.861, 3.053], [7.308, 10.577, 0.892], [10.019, 3.409, 8.052], [1.862, 8.455, 4.764], [9.512, 0.965, 4.913], [8.236, 9.074, 6.379], [8.57, 5.417, 6.85], [5.869, 5.237, 4.779], [5.144, 1.749, 7.232], [0.946, 6.505, 0.282], [3.529, 7.288, 7.073], [0.904, 10.807, 8.718], [0.588, 6.47, 3.01], [4.149, 4.286, 6.729], [6.729, 11.231, 5.718], [3.902, 6.713, 0.327], [7.838, 5.203, 9.93], [10.45, 3.544, 5.385], [4.873, 0.083, 0.448], [7.59, 8.195, 10.966], [5.886, 0.375, 9.211], [6.796, 3.281, 1.628], [3.586, 10.006, 8.681], [8.415, 7.424, 8.481], [9.947, 9.447, 9.88], [8.221, 1.55, 9.252], [2.54, 10.747, 3.438], [10.985, 8.582, 7.19], [6.118, 2.559, 4.671], [6.827, 8.18, 4.438], [8.435, 2.989, 3.821], [11.035, 6.339, 5.676], [5.589, 6.866, 9.35], [11.36, 1.469, 7.109], [2.779, 7.707, 9.767], [5.971, 6.542, 6.885], [7.265, 0.446, 3.179]], "Pb": [[1.003, 10.911, 6.404], [9.561, 7.147, 2.992]], "Ta": [[3.67, 2.389, 6.267], [6.366, 9.416, 5.969], [3.395, 9.127, 3.67], [8.735, 9.667, 0.135], [7.252, 5.923, 8.187], [2.783, 1.288, 3.575], [0.607, 2.906, 8.333], [6.781, 3.888, 3.43], [7.606, 1.281, 4.826], [6.07, 6.82, 3.449], [4.054, 4.918, 1.057], [10.33, 4.806, 6.669], [9.508, 1.386, 7.867], [10.593, 2.262, 3.856], [1.177, 6.718, 4.739], [6.595, 2.199, 8.397], [4.383, 5.897, 5.911], [7.256, 3.95, 11.248], [5.802, 11.232, 2.061], [10.377, 1.86, 0.223], [2.28, 2.156, 11.348], [0.291, 4.974, 1.575], [9.409, 8.976, 7.874], [4.197, 8.182, 8.571], [0.109, 10.688, 10.303], [5.892, 7.443, 11.216], [2.184, 7.817, 0.184], [4.511, 11.02, 10.059]]}}, "run_times": ["melt and quench on the learned potential PET-MAD-S 1.6 (with VASP's single points, to correct its pressure), 6 runs (102 atoms): 3,598 to 12,941 s each on 4 vCPUs (AMD EPYC, Intel Xeon).", "r²SCAN+rVV10 relaxation in VASP, 6 runs (102 atoms): 1,258 to 2,185 s each on 16 vCPUs (AMD EPYC).", "r²SCAN response to a field in VASP, 4 runs (102 atoms): 3,271 to 7,019 s each on 16 vCPUs (AMD EPYC).", "r²SCAN+rVV10 force constants in VASP, 4 runs (102 atoms): 720 to 1,387 s each on 16 vCPUs (AMD EPYC, Intel Xeon).", "r²SCAN+rVV10 elastic constants in VASP, 6 runs (102 atoms): 1,042 to 2,281 s each on 16 vCPUs (AMD EPYC, Intel Xeon).", "HSE06 levels in VASP, 4 runs (102 atoms): 291 to 433 s each on 16 vCPUs (AMD EPYC, Intel Xeon).", "r²SCAN optical spectrum in VASP, 4 runs (102 atoms): 731 to 961 s each on 16 vCPUs (AMD EPYC, Intel Xeon)."]}